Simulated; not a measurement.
{"step": "N2O* → N2* + O*", "covered_by": "cymene*, 1 in the cell, or 0.6 a nm²", "abbreviations": {"cymene": "p-cymene, C10H14"}, "face": "Ru(0001)", "about": "Part of a network of reactions for the thermal atomic layer deposition of Ru on itself. The slab was cut from the crystal at rev-vdW-DF2's lattice (a = 2.711, c = 4.276 Å), and is 6.4 Å thick, with its lowest 50% of atoms held. In rev-vdW-DF2's tests of this slab with Cl, CO and an adatom, a finer k-mesh than the energies' moved an energy of adsorption by up to 0.01 eV (0.5%), a wider cell (where the site was the same) by 0.01 eV (0.6%), and more held layers by 0.07 eV (3.3%), where the percentages are of those energies' mean size.", "method": "Plane-wave PAW DFT in our DFT code. rev-vdW-DF2 made the structures and vibrations, from starts that learned potentials proposed, and r²SCAN+rVV10, optB88-vdW and RPBE are single points on those structures. optB88-vdW is close kin to rev-vdW-DF2, so their agreement shows little. RPBE has no dispersion, so it binds large fragments too weakly, to the slab and to each other. A star marks what is adsorbed. Energies are electronic, with no zero-point energy unless they say so. PET-MAD ran with D3 dispersion. The slab is Ru100, with its lowest 50 atoms held, in a cell of 1.59 nm² by 25 Å, with a dipole correction. Its k-mesh is 2×2 shifted for structures and 3×3 shifted for energies, which are extrapolated from a Gaussian smearing of 0.2 eV. Each energy had a search for lower electronic states. rev-vdW-DF2's also tested for a magnet, and the other methods have spin only where it found one. In a bond or a structure the slab's atoms are marked (s) and the layer's (l), and z is from the slab's highest atom under the layer alone. Atoms count as bonded within 1.22 times the sum of their covalent radii plus 0.1 Å, and hollows of different stacking aren't told apart. Wavenumbers are with the slab held still, so by the reduced mass the stretch of a bond to one of its atoms is too low, by up to about half where that atom is much the lighter. The layer is held still too, so the stretch of a heavy atom's bond to one of its light atoms can be several times too low. The layer's copies are spectators, and whatever the equation names is added to them. Every structure has that same count, which stay whole on the slab but are arranged anew, and its energy is taken against the layer alone, as its own search arranged it, which needn't be the lowest way. What is added can squeeze the spectators into the rest of a small cell, which can cost more than on a wide face at this coverage. Only a metal atom that is added, bare or in a complex, may bond to spectators, and not if one of its ligands is their like. Any other bond to one counts as another species, and so as another step. Whether such a layer would form, or last at a process's temperature, isn't tested here. Each reactant and product is at its lowest found, in a cell of its own with the whole layer. But N2O* was sought by landing the free molecule, so a lower form may lie behind a barrier. A path may pass through such a form, and the values still count from the given one.", "the_layer_alone_in_rev-vdW-DF2": {"copies_by_their_bonds": {"C to 1 Ru (×5); H to 1 Ru": 1}}, "search": "The learned potential PET-MAD began 18 scans and 40 guesses with the bonds half made, tried tops in 112 further arrangements of the spectators, and refined the lowest. DFT tried 3 of its lowest paths, and a lower one may exist. Moves between sites, of the spectators too, are taken to be faster than the step.", "known_errors": ["Against 15 barriers of small molecules on Ru, Rh, Ir and NiAl, derived from measurements (three are those of functionals that match molecular beams, one of them RPBE), the mean absolute error was 0.41 eV (46% of the mean size) in rev-vdW-DF2, 0.50 (55%) in r²SCAN+rVV10, 0.35 (39%) in optB88-vdW and 0.16 (18%) in RPBE. On average rev-vdW-DF2 put the 7 from the gas 0.56 eV (77%) too low, the 5 splittings on the surface 0.29 eV (31%) too low and the 3 recombinations 0.28 eV (22%) too high. In rev-vdW-DF2, 29 differences between them of over 0.2 eV (0.87 on average) were 58% off, and 86% had the right sign. So rev-vdW-DF2 missed our pass mark (0.2 eV and 25%, with differences under 50% off and 85% right in sign). RPBE met it. Trends between faces are barely tested. No measured case had a halogen, a precursor or a large ligand, or was on Mo or a silicide.", "That check is of clean faces. Among spectators only two values were checked, water's binding among O on Ru and CO's barrier to burning among O on Rh (with 0.44 of a layer, against the measured 0.5), and the mean absolute error was 0.18 eV (20% of the mean size) in rev-vdW-DF2, 0.33 (37%) in r²SCAN+rVV10, 0.18 (21%) in optB88-vdW and 0.27 (30%) in RPBE. These are too few for a pass.", "A lower arrangement may exist. A fragment that is no step's reactant has seldom had such a start.", "Of 161 random states and tops on covered faces, a search twice as long from another seed found one lower by over 0.1 eV for 29 (18%), by 1.12 eV at most, and only a higher one for 25. It found one for 1 of the 2 that had none.", "In 14 random cases with no spin in the narrower cells, VASP's r²SCAN+rVV10 gave the saddles' heights over their two ends within 0.008 eV of this program's on average (1.0% of their mean size), and 0.04 eV at worst."], "outcome": "The top is a saddle that was converged on DFT's forces, with a negative curvature along its mode. DFT relaxations from its two sides gave the structures before and after it. Those could stop at 0.05 eV/Å, so either may be a shelf and no true minimum.", "top_above_the_reactants_eV": {"covered": {"rev-vdW-DF2": 0.12, "r²SCAN+rVV10": 0.13, "optB88-vdW": 0.09, "RPBE": 0.1, "range": "0.04 eV, 36% of their mean size (0.04 eV without RPBE)"}}, "top_above_the_free_molecule_eV": {"covered": {"rev-vdW-DF2": -1.2, "r²SCAN+rVV10": -1.4, "optB88-vdW": -1.22, "RPBE": -0.14, "range": "1.26 eV, 127% of their mean size (0.20 eV without RPBE)", "signs": "agree"}, "clean": {"rev-vdW-DF2": -1.21, "r²SCAN+rVV10": -1.44, "optB88-vdW": -1.17, "RPBE": -0.12}}, "top_above_the_products_eV": {"covered": {"rev-vdW-DF2": 2.95, "r²SCAN+rVV10": 3.13, "optB88-vdW": 3.04, "RPBE": 3.12, "range": "0.18 eV, 6% of their mean size (0.18 eV without RPBE)"}, "clean": {"rev-vdW-DF2": 2.87, "r²SCAN+rVV10": 3.02, "optB88-vdW": 2.99, "RPBE": 3.12}}, "reaction_energy_eV": {"covered": {"rev-vdW-DF2": -2.83, "r²SCAN+rVV10": -2.99, "optB88-vdW": -2.95, "RPBE": -3.02, "range": "0.19 eV, 6% of their mean size (0.16 eV without RPBE)", "signs": "agree"}}, "rise_of_the_top_from_the_clean_face_eV": {"rev-vdW-DF2": 0.0, "r²SCAN+rVV10": 0.04, "optB88-vdW": -0.05, "RPBE": -0.02, "range": "0.09 eV, of values near zero (0.09 eV without RPBE)", "signs": "differ"}, "rates": {"about": "By transition-state theory, at kT/h over the highest in free energy of the top and the two sides, with no tunnelling, diffusion or count of equivalent paths. Where two fragments meet, a constant is per site, and is to be multiplied by both coverages. The adsorbate's atoms vibrate harmonically on a rigid slab, with imaginary modes and those under 50 cm⁻¹ raised to that, which understates the entropy of what is loosely bound. They leave out the layer's own vibrations and the entropy of its arrangements.", "°C": [200, 300, 400], "forward": {"rev-vdW-DF2_zero_point_change_to_the_top_eV": -0.01, "rev-vdW-DF2_prefactor_over_the_top_at_300_°C_per_s": "3.7e+12", "log10_rate_constant_per_s": {"rev-vdW-DF2": [11.4, 11.6, 11.7], "r²SCAN+rVV10": [11.2, 11.5, 11.7], "optB88-vdW": [11.7, 11.9, 12.0], "RPBE": [11.6, 11.8, 11.9], "range": [0.5, 0.4, 0.3], "range_without_RPBE": [0.5, 0.4, 0.3]}}, "backward": {"rev-vdW-DF2_zero_point_change_to_the_top_eV": -0.04, "rev-vdW-DF2_prefactor_over_the_top_at_300_°C_per_s": "6.2e+11", "log10_rate_constant_per_s": {"rev-vdW-DF2": [-19.2, -13.8, -10.0], "r²SCAN+rVV10": [-21.1, -15.3, -11.3], "optB88-vdW": [-20.2, -14.6, -10.7], "RPBE": [-21.0, -15.3, -11.2], "range": [1.9, 1.5, 1.3], "range_without_RPBE": [1.9, 1.5, 1.3]}}, "from_the_gas": {"about": "Of an ideal gas that is trapped at every collision, and then either leaves or takes this step, on 15 sites a nm². It assumes a free way to where the path begins, which may be a ready hole in the layer, so the real chance may be orders of magnitude lower.", "collisions_per_site_and_s_at_10_Pa": [12000.0, 11000.0, 10000.0], "log10_chance_per_collision_if_the_way_in_is_free": {"rev-vdW-DF2": [0.0, 0.0, 0.0], "r²SCAN+rVV10": [0.0, 0.0, 0.0], "optB88-vdW": [0.0, 0.0, 0.0], "RPBE": [-2.5, -2.8, -2.9], "range": [2.5, 2.8, 2.9], "range_without_RPBE": [0.0, 0.0, 0.0]}}}, "in_rev-vdW-DF2": {"apart": {"N2O*": "N to 3 Ru; N to 1 Ru; O to 1 Ru", "N2*": "N to 1 Ru", "O*": "O to 3 Ru"}, "along_the_path": {"before": {"eV_against_the_top_on_the_structures_mesh": -0.07, "parting_N2–O3_Å": 1.38, "bonded": "N to 3 Ru; N to 1 Ru; O to 1 Ru"}, "top": {"eV_against_the_top_on_the_structures_mesh": 0.0, "parting_N2–O3_Å": 1.47, "bonded": "N to 3 Ru; N to 1 Ru; O to 1 Ru"}, "after": {"eV_against_the_top_on_the_structures_mesh": -2.12, "parting_N2–O3_Å": 3.19, "bonded": "N to 3 Ru; N to 1 Ru; O to 3 Ru"}}, "at_the_top": {"bonds_to_the_slab_Å": {"N1–Ru(s)": [2.01, 2.03, 2.08], "N2–Ru(s)": [2.17], "O3–Ru(s)": [2.08]}, "own_bonds_Å": {"N1–N2": 1.34, "N2–O3": 1.47}, "bader_charge_e": -1.28, "bader_charges_e": {"N1": -0.62, "N2": -0.04, "O3": -0.62}, "work_function_eV": {"the_layer_alone": 4.25, "with_it": 4.39}, "wavenumbers_cm-1": "43i 216 303 328 422 425 548 690 995", "to_the_nearest_spectators_Å": ["N2–H(l) 3.36"], "structure_Å": "N1 0.00 0.00 1.19; N2 -0.50 0.99 1.93; O3 -1.96 0.82 1.81; Ru(s) -1.41 -0.80 0.00; Ru(s) 1.49 -0.74 0.03; Ru(s) 0.06 1.68 -0.04; Ru(s) -2.63 1.63 0.02; H(l) -1.13 4.29 2.17"}}, "notes": ["Some of the clean face's values are from a cell of another width."], "doubts": ["The barrier to getting through the layer from the gas has no estimate here, and may be what limits this step."], "run_times": ["a search for a fragment's layers with the learned potential PET-MAD (244 atoms): 3,726 s on 16 vCPUs (AMD EPYC).", "anneals by molecular dynamics, and relaxations with a learned potential, and not DFT (124 atoms): 136 s on one shared H100.", "relaxations with a learned potential, and not DFT (124 atoms): 2 s on one shared H100.", "rev-vdW-DF2 relaxation of a slab in our DFT code, 5 runs (124 atoms): 252 to 509 s each on 16 vCPUs (AMD EPYC).", "a run of our DFT code that needed more memory (124 atoms): 637 s on 16 vCPUs (AMD EPYC).", "rev-vdW-DF2 single point on a slab in our DFT code, with a search for lower electronic states (124 atoms): 344 s on 32 vCPUs (AMD EPYC).", "a search for a fragment's poses with the learned potential PET-MAD (103 atoms): 631 s on 16 vCPUs (AMD EPYC).", "a search for a step's saddles with the learned potential PET-MAD, 2 runs (103 to 127 atoms): 1,163 to 3,664 s each on 16 vCPUs (AMD EPYC, Intel Xeon).", "a search for a fragment's poses among spectators with the learned potential PET-MAD (127 atoms): 927 s on 16 vCPUs (AMD EPYC).", "rev-vdW-DF2 search for a saddle and its ends in our DFT code, with the learned potential PET-MAD choosing the steps (127 atoms): 2,254 s on 16 vCPUs (AMD EPYC).", "r²SCAN+rVV10 single point on a slab in our DFT code, with a search for lower electronic states, 2 runs (124 to 127 atoms): 345 to 355 s each on 16 vCPUs (AMD EPYC).", "optB88-vdW single point on a slab in our DFT code, with a search for lower electronic states, 2 runs (124 to 127 atoms): 95 to 182 s each on 16 vCPUs (AMD EPYC, Intel Xeon).", "RPBE single point on a slab in our DFT code, with a search for lower electronic states, 2 runs (124 to 127 atoms): 77 to 129 s each on 16 vCPUs (AMD EPYC, Intel Xeon).", "rev-vdW-DF2 single point on a slab in our DFT code, with a search for lower electronic states, 2 runs (124 to 127 atoms): 85 to 2,021 s each on 16 vCPUs (AMD EPYC, Intel Xeon).", "rev-vdW-DF2 force constants of an adsorbate by finite differences in our DFT code (127 atoms): 1,264 s on 16 vCPUs (Intel Xeon)."]}